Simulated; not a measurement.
{"series": "Ir through openings in monolayer 1T-TiS₂", "what_changes": "the opening", "about": "These values are gathered from the members' own records, and the series may have further members that aren't given here. A pair of members is compared in the methods that have both. The methods disagree on it if two put it in opposite orders, each by more than any stated margin, and it's otherwise too close to tell if one is within that margin. Signs are counted likewise. A percentage is null where the mean size is within the margin. Agreement between methods doesn't show that they're right.", "quantities": [{"quantity": "the barrier for one neutral atom to pass through, from where it lands on the upper face (0 where it falls into the opening; a low one can hide a deep trap, as it leaves out the energy to get away), in eV", "methods_and_checks": ["Plane-wave PAW DFT in our DFT code, on a neutral, free-standing sheet. r²SCAN+rVV10 (in TaS₂ and NbS₂, rev-vdW-DF2) relaxed the minima and paths, which the learned potential PET-MAD-S 1.6 proposed, and the other functionals are single points at its structures. The barriers are unchecked, as we found no measured one for a metal's passage through a known opening. Against related measurements, mostly on supported sheets or bulk crystals, r²SCAN+rVV10 missed two of our marks. Taking a top under the free atom's energy plus 0.3 eV as passable, it gave 4 of 5 reported outcomes (3 of them inferred with DFT's help), but not the only one that was blocked, Au at bilayer silica. For K on graphene it gave a binding 46% (0.46 eV) stronger, and a height just over 7% lower, than those on graphite, against marks of 25% and 7%. It met our marks on 6 bond lengths in graphene's holes (1.2% off on average; 4 are EXAFS fits of N-doped carbon powders) and on adatoms' sites and magnetism (5 of 6 right, but not Co's site). The search can miss a lower path or minimum. A second one, with other random starts and twice the effort, moved 5 of 58 random cases' barriers by over 0.1 eV: one down by 0.4 eV (53%), and four up by 8 to 14%. Another learned potential led DFT to a barrier over 0.1 eV lower in 2 of 27 (by 4 to 5%), and to such a deeper minimum in 1 of 28 (by 7% of its binding). Cells about twice as large moved 10 barriers by 0.05 eV on average (1.5% of their mean, but 45% of the smallest), and their binding energies by up to 7%, though the cases that depend most on the k-mesh weren't among them. In 4 cases VASP, on the same structures, differed by up to 0.02 eV in the barrier (at most 8%) and up to 0.13 eV in the binding energy (29% of that one)."]}, {"quantity": "the atom's binding energy in the deepest minimum that was found at the opening with the sheet's atoms in their places, from the free atom (positive where it binds), in eV", "methods_and_checks": ["Plane-wave PAW DFT in our DFT code, on a neutral, free-standing sheet. r²SCAN+rVV10 (in TaS₂ and NbS₂, rev-vdW-DF2) relaxed the minima and paths, which the learned potential PET-MAD-S 1.6 proposed, and the other functionals are single points at its structures. The barriers are unchecked, as we found no measured one for a metal's passage through a known opening. Against related measurements, mostly on supported sheets or bulk crystals, r²SCAN+rVV10 missed two of our marks. Taking a top under the free atom's energy plus 0.3 eV as passable, it gave 4 of 5 reported outcomes (3 of them inferred with DFT's help), but not the only one that was blocked, Au at bilayer silica. For K on graphene it gave a binding 46% (0.46 eV) stronger, and a height just over 7% lower, than those on graphite, against marks of 25% and 7%. It met our marks on 6 bond lengths in graphene's holes (1.2% off on average; 4 are EXAFS fits of N-doped carbon powders) and on adatoms' sites and magnetism (5 of 6 right, but not Co's site). The search can miss a lower path or minimum. A second one, with other random starts and twice the effort, moved 5 of 58 random cases' barriers by over 0.1 eV: one down by 0.4 eV (53%), and four up by 8 to 14%. Another learned potential led DFT to a barrier over 0.1 eV lower in 2 of 27 (by 4 to 5%), and to such a deeper minimum in 1 of 28 (by 7% of its binding). Cells about twice as large moved 10 barriers by 0.05 eV on average (1.5% of their mean, but 45% of the smallest), and their binding energies by up to 7%, though the cases that depend most on the k-mesh weren't among them. In 4 cases VASP, on the same structures, differed by up to 0.02 eV in the barrier (at most 8%) and up to 0.13 eV in the binding energy (29% of that one)."], "members": [{"member": "no defect", "r²SCAN+rVV10": 5.47, "HSE06+rVV10": 5.11, "rev-vdW-DF2": 5.87, "RPBE": 4.89}, {"member": "one S vacancy in the upper face", "r²SCAN+rVV10": 5.96, "HSE06+rVV10": 5.5, "rev-vdW-DF2": 6.27, "RPBE": 5.12}]}]}